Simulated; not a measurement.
{"film": "amorphous Ga–Zn oxide (Ga:Zn = 1:1)", "defect": "one added H", "series": "Added H atoms in amorphous Ga–Zn oxide (Ga:Zn = 1:1), from site to site", "method": "Plane-wave PAW DFT in our DFT code, at the one k-point (¼, ¼, ¼) and at the film's own fixed lattice. r²SCAN found the structures, with the middle of a smooth cutoff at 330 eV in the searches and then at 540 eV. HSE06, DD-PBE0 and HISS are single points at those structures, at 510 eV. DD-PBE0 has 1/ε∞ = 0.306 of exact exchange, by the film's calculated ε∞, and HISS is a double range-separated hybrid. An even number of electrons was relaxed without spin, and then tested for a lower magnetic state in r²SCAN, but in the hybrids only at saddles with a narrow gap. \"HSE06, relaxed\" is no single point, but has each structure converged again in HSE06. At each charge DFT relaxed starting structures about the site, and for a full shell that stayed there a learned potential proposed more. The lowest form at the site was taken, which needn't be the lowest in the cell. Where hops were searched, it then settled, step by step, into any lower minimum that it reaches with its electrons kept, either over less than 0.2 eV or, if that minimum is no hop away, by a way no higher than its lowest hop. Values are for the settled form unless they say otherwise. H was searched throughout one sphere, of radius 3.5 Å about an O, so its forms lie at different places. At +1 it's a hydroxyl. At −1 it was searched as H⁻ on metal, and separately as a hydroxyl beside two electrons that metals trap within 4.2 Å of the H, and a level takes the lower of those in each method unless it says otherwise. That second search mostly began by drawing two metals together as the O between them made way. It had no learned potential, hops or settling, so how fast its form arises is unknown, and charge 0 wasn't started from it. A hop moves an O or H by over 1.5 Å to another site, or changes what an H is bonded to. It keeps any trapped electrons at every minimum and saddle on its way, and in r²SCAN has a barrier back of at least 0.15 eV. Its barrier is r²SCAN's highest saddle over the start, with no zero-point energy or correction for images. Where it has several, those within 0.1 eV of that one were tested too, and some lower ones, as where its prefactor is large. Its rate adds the waiting time over any of them that lengthens the wait by a quarter or more in some method. An untested one may still be the slowest. A rate is along that one way, and counts no time in any minimum but the start. A hop's end may fall further. A single hop may be undone, so these aren't the activation energies of diffusion. Climbing-image nudged elastic bands (NEBs) ran towards the likeliest neighbouring minima. A saddle was sought at each hump, and any that converged was relaxed down both sides, until saddles, or NEBs with no hump, joined the two ends, or a few rounds had run. The lowest hops found are given, with each sort of end in turn. Rates are from harmonic transition-state theory with quantum modes and no thermal expansion, times Skodje and Truhlar's tunnelling factor for a parabolic barrier. A prefactor is one saddle's rate divided by exp(−barrier/kT), so it includes the zero-point energy, which the barrier leaves out. Every method's rate has r²SCAN's prefactor, in which any other mode within 15 cm⁻¹ of zero counts as 15. The modes are the whole cell's, at the lower cutoff. Structures and charges are r²SCAN's. In, Ga and Zn count as bonded to O within 2.65, 2.35 and 2.5 Å, and to H within 2.45, 2.2 and 2.25. A bond to O is broken or made if it passes that by 0.15 Å on both sides. Coordinates are in Å from the O, the vacant site, the H or the middle of two H.", "film's_making": "The film is modelled by 8 cubic, periodic and stoichiometric cells of 162 atoms, with no surface and no hydrogen of their own. A learned potential cooled each from a melt, at 10 K/ps from 1,900 to 700 K, at no pressure. r²SCAN relaxed the cells to zero pressure, though a cube keeps a shear stress of about 1 GPa, and aged them: it put a vacancy (neutral, and +2) or a proton at each O, or a hydride beside each metal atom, relaxed, undid that and relaxed again, and kept any form that was over 0.04 eV lower with no O–O or metal–metal bond. A wider search can still find lower ones. A sputtered or ALD film isn't made so, and its structure may differ.", "known_errors": "At 34 sites r²SCAN's search was repeated with twice the effort and another seed. Of their 50 lowest barriers, 37 stayed within 0.05 eV. The rest moved by a median of 24%, and three several-fold, mostly as the defect began in another form. At the full cutoff and with opposite finite differences, 12 hops' r²SCAN prefactors moved by 0.08 of a decade (root mean square; 20%), but the harmonic approximation itself wasn't tested. Converged again in cells eight times as large, in r²SCAN at the lower cutoff, 61 barriers moved by 0.10 eV (root mean square; 12% of their mean), and most where the defect rearranges the film widely. Nine more had saddles whose filled level lay over r²SCAN's conduction edge or within 0.3 eV of it, and at least four of those ionised. Even with their electrons kept at the defect, the nine fell by 25% on average (17% in HSE06 at those structures), and two by over 75%. At the same structures, 31 r²SCAN barriers differed in VASP by 0.05 eV (root mean square; 6%). Against the RPA at the same structures, 36 barriers of defects with H were on average 12% lower in r²SCAN, and 7 to 8% in HSE06 and DD-PBE0, while HISS's scattered by 12%. For 24 of bare vacancies, the root mean square difference was 5% in HSE06 and DD-PBE0, 10% in r²SCAN and 14% in HISS. ", "lab_check": "We found no measurement of single hops in a film, or of H⁻'s, so only H⁺'s long-range diffusion was tested. For H⁺ in crystalline In₂O₃, HSE06's diffusivity at 450 °C was 6 times the measured one, within our bar of 30 times, but its activation energy was 44% (0.21 eV) too high, which misses our bar of 25%. In amorphous InGaZnO₄, HSE06's diffusivity (a geometric mean of eight cells) was off from four measured ones by a factor of 12 (from the logarithms' root mean square), within the bar of 30, being about 12 times too low at 100 °C and 19 times too high at 400. Its activation energy was 54% (0.44 eV) over the slope through those four, which misses the bar of 25%, and the other methods' were 46 to 68% over. The search was widened after the first comparison, in which HSE06 had a factor of 14 and 61%. The four are from one study, by way of a later paper's figure, of films rich in H whose ratio we took to be 1:1:1, and don't lie on one line: deuterium's slope up to 200 °C is 0.89 eV, and H's from 300 °C is 1.29. In crystalline ZnO, where we set no bar as measured slopes disagree, HSE06's diffusivity at 300 °C was about 85 times two measured ones, which traps may lower. Models of films' anneals and transistors' drift that were built on like calculations have missed their tests against measurements.", "cell": {"atoms": "Ga36 Zn36 O90", "side_Å": 12.7, "film's_density_g/cm³": 5.17}, "site": "cell 5, site 85, an O that was chosen at random, apart from its cell's others", "charges": [{"charge": "+1", "start": {"hydrogen_is": "a hydroxyl", "hydrogen": [{"nearest_O_Å": 1.011, "next_O_Å": 1.61, "between_those_O_Å": 2.61, "nearest_O's_metals": "Ga at 1.89 Å (4 O), Zn at 2.01 Å (4 O), Zn at 2.25 Å (4 O)", "Bader_charge_e": 0.63}]}, "search": "35 relaxations at neighbouring places, 79 NEBs and 85 saddles", "hops": [{"hop": "the proton moves to another O", "saddles_on_the_way": 2, "at_the_highest": "H turns on its O", "H_moves_Å": [5.61], "film's_change": {"furthest_move": "O by 0.75 Å", "move_over_0.5_Å": "2 O", "bonds_broken": "1 Zn–O", "bonds_made": "3 Zn–O"}, "saddle": {"its_unstable_mode_moves_most": "H", "hydrogen": [{"nearest_O_Å": 0.971, "next_O_Å": 2.19, "between_those_O_Å": 2.93, "nearest_O's_metals": "Ga at 1.87 Å (4 O), Ga at 1.91 Å (4 O)", "Bader_charge_e": 0.57}], "atoms_within_3.5_Å_of_the_moving_H_xyz": "H 0.00 0.00 0.00; O 0.00 0.48 -0.85; Zn -1.32 0.08 1.72; O 0.60 0.61 2.02; O 0.61 -1.99 0.72; Ga 1.72 0.02 -1.43; Ga -1.57 -0.19 -1.69; O -2.49 -0.30 -0.10; Zn 1.90 -0.80 1.45; O 2.51 0.78 0.09; Zn 1.47 2.35 1.04; O -1.09 -1.85 -2.28; O 2.32 -1.72 -1.49; Ga -0.68 -2.91 1.62; O -1.94 -1.65 2.30", "imaginary_wavenumber_cm⁻¹": 308}, "end": {"hydrogen_is": "a hydroxyl", "hydrogen": [{"nearest_O_Å": 0.975, "next_O_Å": 2.43, "between_those_O_Å": 3.05, "nearest_O's_metals": "Ga at 1.91 Å (4 O), Ga at 1.94 Å (4 O), Zn at 2.47 Å (5 O)", "Bader_charge_e": 0.62}]}, "end_over_the_start_eV": {"r²SCAN": 0.39, "HSE06": 0.43, "DD-PBE0": 0.45, "HISS": 0.5, "HSE06, relaxed": 0.43}, "barrier_eV": {"r²SCAN": 0.87, "HSE06": 0.91, "DD-PBE0": 0.92, "HISS": 0.96, "HSE06, relaxed": 0.91}, "barrier's_range_across_methods": {"eV": 0.09, "percent_of_their_mean": 10}, "zero-point_change_eV": -0.01, "rates": {"100 °C": {"prefactor_THz": 5.0, "log10_of_the_rate_per_second": {"r²SCAN": 0.9, "HSE06": 0.4, "DD-PBE0": 0.3, "HISS": -0.2, "HSE06, relaxed": 0.5}, "range_in_decades": 1.2, "H's_rate_over_D's": 1.1}, "250 °C": {"prefactor_THz": 5.5, "log10_of_the_rate_per_second": {"r²SCAN": 4.4, "HSE06": 4.0, "DD-PBE0": 3.9, "HISS": 3.5, "HSE06, relaxed": 4.0}, "range_in_decades": 0.8, "H's_rate_over_D's": 1.1}, "400 °C": {"prefactor_THz": 5.9, "log10_of_the_rate_per_second": {"r²SCAN": 6.3, "HSE06": 6.0, "DD-PBE0": 5.9, "HISS": 5.6, "HSE06, relaxed": 6.0}, "range_in_decades": 0.7, "H's_rate_over_D's": 1.1}}}, {"hop": "the proton moves to another O", "saddles_on_the_way": 1, "at_the_highest": "H turns on its O", "H_moves_Å": [2.91], "film's_change": {"furthest_move": "Zn by 0.94 Å", "move_over_0.5_Å": "2 Zn and 1 O", "bonds_broken": "2 Zn–O", "bonds_made": "2 Zn–O"}, "saddle": {"its_unstable_mode_moves_most": "H", "hydrogen": [{"nearest_O_Å": 0.961, "next_O_Å": 2.38, "between_those_O_Å": 3.07, "nearest_O's_metals": "Ga at 1.85 Å (4 O), Ga at 1.90 Å (4 O)", "Bader_charge_e": 0.57}], "atoms_within_3.5_Å_of_the_moving_H_xyz": "H 0.00 0.00 0.00; O 0.27 0.32 -0.86; Zn -0.41 -0.78 2.07; Ga 1.79 1.34 -0.61; O 0.99 -1.72 1.32; Ga 0.26 -1.01 -2.22; O 2.01 0.98 1.16; O -2.55 0.49 -0.24; O -1.15 -2.31 -0.82; Ga -2.61 -1.35 -0.19; O -0.93 1.22 2.55; O 1.35 -2.31 -1.55; O -2.31 -1.25 1.72; Ga 0.40 -3.12 -0.02; Zn -2.58 0.79 1.68; Zn 2.75 -0.82 1.53; O -1.30 -0.55 -3.12; O 1.29 3.04 -0.97", "imaginary_wavenumber_cm⁻¹": 375}, "end": {"hydrogen_is": "a hydroxyl", "hydrogen": [{"nearest_O_Å": 0.994, "next_O_Å": 1.67, "between_those_O_Å": 2.65, "nearest_O's_metals": "Ga at 1.85 Å (4 O), Ga at 1.90 Å (4 O)", "Bader_charge_e": 0.61}]}, "end_over_the_start_eV": {"r²SCAN": 0.74, "HSE06": 0.75, "DD-PBE0": 0.78, "HISS": 0.82, "HSE06, relaxed": 0.75}, "barrier_eV": {"r²SCAN": 0.91, "HSE06": 0.97, "DD-PBE0": 1.0, "HISS": 1.06, "HSE06, relaxed": 0.97}, "barrier's_range_across_methods": {"eV": 0.15, "percent_of_their_mean": 15}, "zero-point_change_eV": -0.04, "rates": {"100 °C": {"prefactor_THz": 30.0, "log10_of_the_rate_per_second": {"r²SCAN": 1.2, "HSE06": 0.4, "DD-PBE0": 0.0, "HISS": -0.8, "HSE06, relaxed": 0.4}, "range_in_decades": 2.0, "H's_rate_over_D's": 1.3}, "250 °C": {"prefactor_THz": 28.0, "log10_of_the_rate_per_second": {"r²SCAN": 4.7, "HSE06": 4.1, "DD-PBE0": 3.8, "HISS": 3.3, "HSE06, relaxed": 4.1}, "range_in_decades": 1.4, "H's_rate_over_D's": 1.2}, "400 °C": {"prefactor_THz": 28.0, "log10_of_the_rate_per_second": {"r²SCAN": 6.7, "HSE06": 6.2, "DD-PBE0": 6.0, "HISS": 5.5, "HSE06, relaxed": 6.2}, "range_in_decades": 1.1, "H's_rate_over_D's": 1.2}}}, {"hop": "the proton moves to another O", "saddles_on_the_way": 3, "H_moves_Å": [4.19], "film's_change": {"furthest_move": "O by 1.44 Å", "move_over_0.5_Å": "5 O, 3 Zn and 2 Ga", "bonds_broken": "1 Ga–O and 6 Zn–O", "bonds_made": "1 Ga–O and 5 Zn–O"}, "saddle": {"its_unstable_mode_moves_most": "H", "hydrogen": [{"nearest_O_Å": 1.206, "next_O_Å": 1.26, "between_those_O_Å": 2.34, "nearest_O's_metals": "Ga at 1.90 Å (5 O), Zn at 1.95 Å (4 O), Zn at 2.10 Å (4 O)", "Bader_charge_e": 0.6}], "atoms_within_3.5_Å_of_the_moving_H_xyz": "H 0.00 0.00 0.00; O 1.01 -0.39 -0.54; O -1.04 -0.39 0.60; Ga 0.12 -1.96 0.06; Zn -2.39 -0.46 -0.75; Zn -1.09 0.09 2.47; Zn 2.72 0.50 -0.28; Zn 0.23 2.74 -0.63; O -1.18 -2.38 -1.22; O 1.87 2.22 0.39; O 0.71 0.75 2.85; O -1.43 2.67 0.27; Zn 1.47 -1.26 -2.39; O -1.99 0.93 -2.17; O 0.76 2.04 -2.35; O 0.57 -2.90 1.53", "imaginary_wavenumber_cm⁻¹": 1119}, "end": {"hydrogen_is": "a hydroxyl", "hydrogen": [{"nearest_O_Å": 1.0, "next_O_Å": 1.71, "between_those_O_Å": 2.68, "nearest_O's_metals": "Ga at 2.00 Å (4 O), Zn at 2.02 Å (4 O), Zn at 2.04 Å (4 O)", "Bader_charge_e": 0.63}]}, "end_over_the_start_eV": {"r²SCAN": 0.3, "HSE06": 0.33, "DD-PBE0": 0.35, "HISS": 0.33}, "barrier_eV": {"r²SCAN": 0.96, "HSE06": 1.04, "DD-PBE0": 1.12, "HISS": 1.26, "HSE06, relaxed": 1.04}, "barrier's_range_across_methods": {"eV": 0.3, "percent_of_their_mean": 27}, "zero-point_change_eV": -0.16, "rates": {"100 °C": {"prefactor_THz": 1000.0, "log10_of_the_rate_per_second": {"r²SCAN": 2.0, "HSE06": 1.0, "DD-PBE0": -0.1, "HISS": -2.0, "HSE06, relaxed": 1.0}, "range_in_decades": 4.0, "H's_rate_over_D's": 5.0}, "250 °C": {"prefactor_THz": 210.0, "log10_of_the_rate_per_second": {"r²SCAN": 5.0, "HSE06": 4.3, "DD-PBE0": 3.5, "HISS": 2.2, "HSE06, relaxed": 4.3}, "range_in_decades": 2.9, "H's_rate_over_D's": 2.8}, "400 °C": {"prefactor_THz": 100.0, "log10_of_the_rate_per_second": {"r²SCAN": 6.8, "HSE06": 6.2, "DD-PBE0": 5.6, "HISS": 4.6, "HSE06, relaxed": 6.2}, "range_in_decades": 2.2, "H's_rate_over_D's": 2.2}}, "notes": ["At the end, relaxing in HSE06 led to another structure, with a move of 0.9 Å, so that has no value."]}], "notes": ["It also shifts to and from a neighbouring place, over less than 0.2 eV and with too low a barrier back to count as a hop."]}, {"charge": "−1", "start": {"hydrogen_is": "H on metal", "hydrogen": [{"nearest_O_Å": 2.517, "its_metals": "Zn at 1.68 Å (4 O), Zn at 1.73 Å (4 O)", "Bader_charge_e": -0.43}]}, "search": "22 relaxations at neighbouring places, 20 NEBs and 27 saddles", "hops": [{"hop": "from H on metal to a hydroxyl", "saddles_on_the_way": 1, "H_moves_Å": [2.25], "film's_change": {"furthest_move": "Zn by 1.31 Å", "move_over_0.5_Å": "2 Zn", "bonds_broken": "6 Zn–O", "bonds_made": "1 Zn–O"}, "saddle": {"its_unstable_mode_moves_most": "H", "hydrogen": [{"nearest_O_Å": 1.382, "next_O_Å": 2.57, "between_those_O_Å": 3.16, "nearest_O's_metals": "Ga at 1.85 Å (4 O), Zn at 1.95 Å (4 O), Zn at 2.35 Å (5 O)", "its_metals": "Zn at 1.71 Å (3 O), Zn at 1.74 Å (3 O)", "Bader_charge_e": -0.01}], "atoms_within_3.5_Å_of_the_moving_H_xyz": "H 0.00 0.00 0.00; O 0.71 -0.67 -0.98; Zn -1.60 0.52 -0.31; Zn 0.05 0.91 1.49; Ga 0.76 -2.13 0.15; O 1.20 2.27 0.09; Zn 2.58 -0.09 -1.02; O -0.99 1.99 -1.91; Ga 0.86 2.30 -1.73; O -2.63 -0.78 -1.25; O -0.88 -2.91 0.24; O 2.97 0.15 0.90; O 0.86 -2.26 2.04; O 0.89 0.48 3.21; Zn 0.70 -0.45 -3.32; O -2.83 2.00 0.07; O 1.78 1.11 -2.77", "imaginary_wavenumber_cm⁻¹": 973}, "end": {"hydrogen_is": "a hydroxyl", "hydrogen": [{"nearest_O_Å": 0.992, "next_O_Å": 1.81, "between_those_O_Å": 2.71, "nearest_O's_metals": "Ga at 1.88 Å (4 O), Zn at 2.02 Å (4 O)", "Bader_charge_e": 0.6}], "trapped_electrons": {"of_the_highest_filled_level": "Zn with 2 O has 25% (and gains 0.72 e), Zn with 2 O has 20% (and gains 0.49 e)", "closest_of_those_metals": "Zn–Zn at 2.32 Å, against 3.07 in the perfect film"}}, "end_over_the_start_eV": {"r²SCAN": 0.74, "HSE06": 0.67, "DD-PBE0": 0.71, "HISS": 0.7}, "barrier_eV": {"r²SCAN": 1.25, "HSE06": 1.33, "DD-PBE0": 1.39, "HISS": 1.45}, "barrier's_range_across_methods": {"eV": 0.19, "percent_of_their_mean": 14}, "zero-point_change_eV": -0.04, "rates": {"100 °C": {"prefactor_THz": 26.0, "log10_of_the_rate_per_second": {"r²SCAN": -3.5, "HSE06": -4.5, "DD-PBE0": -5.3, "HISS": -6.1}, "range_in_decades": 2.6, "H's_rate_over_D's": 2.5}, "250 °C": {"prefactor_THz": 15.0, "log10_of_the_rate_per_second": {"r²SCAN": 1.1, "HSE06": 0.4, "DD-PBE0": -0.2, "HISS": -0.8}, "range_in_decades": 1.9, "H's_rate_over_D's": 1.8}, "400 °C": {"prefactor_THz": 12.0, "log10_of_the_rate_per_second": {"r²SCAN": 3.7, "HSE06": 3.1, "DD-PBE0": 2.7, "HISS": 2.3}, "range_in_decades": 1.5, "H's_rate_over_D's": 1.6}}, "notes": ["At the end, relaxing in HSE06 led to another structure, with a move of 0.5 Å, so that has no value."]}, {"hop": "H moves among the metals", "saddles_on_the_way": 1, "H_moves_Å": [3.56], "film's_change": {"furthest_move": "O by 0.90 Å", "move_over_0.5_Å": "4 O and 1 Zn", "bonds_broken": "3 Zn–O", "bonds_made": "2 Zn–O"}, "saddle": {"its_unstable_mode_moves_most": "H", "hydrogen": [{"nearest_O_Å": 2.124, "its_metals": "Ga at 1.61 Å (4 O), Zn at 1.69 Å (4 O), Ga at 1.79 Å (4 O)", "Bader_charge_e": -0.49}], "atoms_within_3.5_Å_of_the_moving_H_xyz": "H 0.00 0.00 0.00; Ga -0.65 0.71 -1.29; Zn -0.86 -1.22 0.79; Ga 1.21 0.91 0.96; O 1.37 1.33 -0.93; O 0.77 -0.62 1.89; O -1.76 -0.80 -1.00; O 0.02 2.22 1.61; O -1.47 2.33 -0.95; O 3.01 -0.58 0.13; O -0.03 -3.10 0.33; Zn 2.74 -0.02 -1.76; O -0.55 0.79 -3.14; O -2.26 -1.35 2.08; Ga -0.66 3.35 0.33", "imaginary_wavenumber_cm⁻¹": 407}, "end": {"hydrogen_is": "H on metal", "hydrogen": [{"nearest_O_Å": 2.395, "its_metals": "Ga at 1.74 Å (4 O), Zn at 1.76 Å (4 O), Ga at 2.12 Å (4 O)", "Bader_charge_e": -0.5}]}, "end_over_the_start_eV": {"r²SCAN": 0.93, "HSE06": 0.93, "DD-PBE0": 0.94, "HISS": 0.96}, "barrier_eV": {"r²SCAN": 1.43, "HSE06": 1.46, "DD-PBE0": 1.47, "HISS": 1.49}, "barrier's_range_across_methods": {"eV": 0.05, "percent_of_their_mean": 4}, "zero-point_change_eV": 0.04, "rates": {"100 °C": {"prefactor_THz": 0.7, "log10_of_the_rate_per_second": {"r²SCAN": -7.5, "HSE06": -7.9, "DD-PBE0": -8.0, "HISS": -8.2}, "range_in_decades": 0.7, "H's_rate_over_D's": 1.0}, "250 °C": {"prefactor_THz": 1.0, "log10_of_the_rate_per_second": {"r²SCAN": -1.8, "HSE06": -2.1, "DD-PBE0": -2.2, "HISS": -2.3}, "range_in_decades": 0.5, "H's_rate_over_D's": 1.1}, "400 °C": {"prefactor_THz": 1.2, "log10_of_the_rate_per_second": {"r²SCAN": 1.4, "HSE06": 1.1, "DD-PBE0": 1.1, "HISS": 1.0}, "range_in_decades": 0.4, "H's_rate_over_D's": 1.1}}}], "notes": ["At the start, relaxing in HSE06 led to another structure, with a move of 0.6 Å, so that has no value."]}], "note_on_the_runs": "A run of rough relaxations has up to four, with the time of all and the steps of the longest.", "run_times": ["rough r²SCAN relaxations of a search, in our DFT code, 16 runs (163 atoms): 175 to 1,880 s each on 4 vCPUs (AMD EPYC, Intel Xeon).", "rough r²SCAN bands, with their saddles and descents, in our DFT code, 99 runs (163 atoms): 154 to 6,230 s each on 4 vCPUs (AMD EPYC, Intel Xeon).", "r²SCAN saddle search and single point, in our DFT code, 5 runs (163 atoms): 181 to 750 s each on 8 vCPUs (AMD EPYC, Intel Xeon).", "single points in HSE06, DD-PBE0, HISS, with the search for lower states, in our DFT code, 10 runs (163 atoms): 37 to 57 s each on one H100.", "HSE06 saddle search and single point, in our DFT code, 4 runs (163 atoms): 23 to 31 s each on one H100.", "r²SCAN relaxation and single point, in our DFT code, 5 runs (163 atoms): 156 to 857 s each on 8 vCPUs (AMD EPYC, Intel Xeon).", "HSE06 relaxation and single point, in our DFT code, 4 runs (163 atoms): 23 to 31 s each on one H100.", "the whole cell's rough r²SCAN force constants, by finite differences, in our DFT code, 7 runs (163 atoms): 168 to 206 s each on one H100.", "HSE06 saddle search and single point, in our DFT code (163 atoms): 529 s on 16 vCPUs (AMD EPYC).", "HSE06 relaxation and single point, in our DFT code (163 atoms): 558 s on 16 vCPUs (Intel Xeon)."]}